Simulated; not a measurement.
{"formula": "GdAu", "space_group": "Pm-3m", "property": "orbital make-up of the electronic states", "method": {"name": "r²SCAN, with Löwdin's projections of the states", "program": "our DFT code", "known_error": "In our tests on 61 crystals, our DFT code and VASP agreed within 0.05 eV on a centre and 1 point on a share nine times in ten, but another choice of orbitals often changes a share by 10 to 60% of itself, and typically moves a centre by 0.1 eV, or by 0.3 for an early metal's d and 0.7 for a metal's p."}, "notes": ["Our DFT code projects the states on free atoms' orbitals, made orthogonal by Löwdin's method, and our own script averages over energy, so counts and shares are approximate.", "A shell's centre is the mean energy of the middle 80% of its filled states, over all its element's atoms, and its marks are the means around their 10% and 90% points. Its count includes its share of the bonds, so a formally empty shell has one too.", "r²SCAN puts Gd's filled 4f states about 3 eV too high, and its empty ones too low.", "Energies are from the Fermi level, and states are counted down to −12 eV, or −17 for Gd 5d. A shell may have gaps between its marks, so its centre is a mean and needn't be a level. Weight in a distant band can pull a mark far out, and the centre too.", "Densities of states are of both spins, and are converged to about 5%, except beside narrow peaks and in dips. Those at the Fermi level are averaged over about 0.1 eV, so beside a steep edge they take in its tail.", "The rest of the states lies in shells that aren't named, such as most elements' outer s, or in no orbital, as between the atoms. Most metals' empty p shells aren't projected on, so their neighbours' counts and shares take in part of that weight.", "The d shell of Gd is wide enough to take in part of the neighbours' states, so its weight in the filled states and at the Fermi level can be too high.", "These states are calculated without spin–orbit coupling, which would split Au 5d and Gd 4f.", "The remaining notes are on the crystal's structure and ground state.", "A real form can lie above another if it is made at high pressure or temperature. DFT can also misrank two forms, as r²SCAN puts rutile above anatase, and hcp Co above bcc.", "r²SCAN can choose the wrong magnetic order in a metal."], "caution": "The crystal's structure or ground state is in some doubt; see the notes after the results.", "structure": {"cell": {"a": 3.62}, "sites": [["Gd", "1a", 0, 0, 0], ["Au", "1b", 0.5, 0.5, 0.5]], "relaxed_in": "r²SCAN", "starting_structure": "a measured one from the Crystallography Open Database"}, "values": {"filled_shells": {"Gd 5d": {"electrons_per_atom": 2.2, "centre_eV": -2.62, "lower_mark_eV": -5.6, "upper_mark_eV": -0.3}, "Gd 4f": {"electrons_per_atom": 7.1, "centre_eV": -5.89, "lower_mark_eV": -6.0, "upper_mark_eV": -5.7}, "Au 5d": {"electrons_per_atom": 9.6, "centre_eV": -4.96, "lower_mark_eV": -5.7, "upper_mark_eV": -4.1}}, "states_at_the_fermi_level_per_eV_per_atom": 0.53, "mean_states_per_eV_per_atom_in_ranges_from_the_fermi_level": {"−1.5 to 0 eV": 0.57, "−0.3 to 0 eV": 0.6, "0 to 0.3 eV": 0.53, "0 to 1.5 eV": 3.01}, "shares_at_the_fermi_level_percent": {"Gd 5d": 61, "Au 5d": 7, "Gd 4f": 4, "the rest": 27}, "states_at_the_fermi_level_per_eV_per_atom_of_its_element": {"Gd 5d": 0.65, "Gd 4f": 0.048, "Au 5d": 0.076}}, "ground_state": {"method": "r²SCAN", "program": "our DFT code", "energy_above_hull_meV_per_atom": 38, "magnetic_order": "antiferromagnetic"}, "notes_on_the_results": {"notes": ["Within 1.5 eV of the Fermi level the density of states, per eV and atom and averaged over about 0.1 eV, is highest (12.00) at +1.30 eV. It stays above half of that from +1.18 to +1.43 eV. Within 1.5 eV of the Fermi level it is lowest (0.30) at the lower end of that range.", "The remaining notes are on the crystal's structure and ground state.", "The crystal lies 38 meV per atom above another structure of this formula, one built by analogy with a form of TbAu, in space group Cmcm.", "In its magnetic order, a distortion strains the crystal by up to 0.9%, which is averaged out in the structure that is given."]}, "run_times": {"this_property": ["Our DFT code, r²SCAN single point with density of states (4 atoms, 490 k-points, 3,042-point k-mesh for the density of states, spin-polarised): 36 s on 4 vCPUs (AMD EPYC)."]}}